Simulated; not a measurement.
{"formula": "Nd4Mg3Co2", "space_group": "P2/m", "property": "Bader charges", "method": {"name": "r²SCAN, with Bader's analysis of the density", "program": "our DFT code", "known_error": "In our tests on ten compounds of lanthanides with 4f in the core, our DFT code's charge on the lanthanide was 0.03 to 0.08 e higher than VASP's, and no other element's differed by more."}, "notes": ["Sites are numbered by element in the order of the structure's list, and are given only where an element's atoms differ by 0.05 e or more.", "A Bader charge is not an oxidation state: in a salt it's usually smaller, and in an alloy it also counts how the atoms share the space.", "Our own script averages the atoms' charges, and gives any maximum of the density on a bond between two like atoms of a non-metal or metalloid to those atoms.", "Electrons between the atoms, as in an electride, count as an atom's unless the density has a maximum there.", "The remaining notes are on the crystal's structure and ground state.", "Nd is calculated as trivalent, with its 4f electrons held in the core, so their moment and levels are left out. Its PAW file is pslibrary's, regenerated with an added f projector that was set by agreement with VASP.", "r²SCAN puts the magnetic metals Cr, Fe and Co too low in energy beside many of their compounds, so one that has been made can seem unstable, most of all where that element is among its competing phases.", "r²SCAN can give a metal moments that are too large, or that the real one lacks, and can choose the wrong order."], "caution": "The crystal's structure or ground state is in some doubt; see the notes after the results.", "values": {"mean_charges_e": {"Nd": 0.89, "Mg": -0.07, "Co": -1.68}, "charges_of_unlike_sites_e": {"Nd1": 0.7, "Nd2": 1.08, "Mg1": 0.19, "Mg2": -0.2}, "mean_basin_volumes_Å3": {"Nd": 26.6, "Mg": 25.0, "Co": 26.2}}, "structure": {"cell": {"a": 7.776, "b": 3.749, "c": 8.506, "beta": 109.25}, "sites": [["Nd", "2m", 0.0916, 0, 0.7203], ["Nd", "2m", 0.3928, 0, 0.1835], ["Mg", "1b", 0, 0.5, 0], ["Mg", "2n", 0.2981, 0.5, 0.5032], ["Co", "2n", 0.3537, 0.5, 0.9007]], "relaxed_in": "r²SCAN", "starting_structure": "a calculated one from the Materials Project"}, "ground_state": {"method": "r²SCAN", "program": "our DFT code", "energy_above_hull_meV_per_atom": 35, "magnetic_order_without_4f_moments": "antiferromagnetic", "kind_of_order_is_decided_in_this_method": false}, "notes_on_the_results": {"notes": ["The remaining notes are on the crystal's structure and ground state.", "The magnetic order is undecided, since the lowest states are too close to rank with confidence."]}, "run_times": {"this_property": ["Our DFT code, r²SCAN single point with Bader charges (18 atoms, 192 k-points, spin-polarised): 75 s on 16 vCPUs (AMD EPYC)."]}}